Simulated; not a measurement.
{"material": "ZrAs", "space_group": "P6_3/mmc (194)", "method": "Plane-wave PAW DFT in our DFT code, on a perfect, fully ordered crystal, which may really be disordered, or stable only at another pressure or temperature. The main method, r²SCAN, relaxed it at 0 K within its space group, and searched its primitive cell for a lower electronic or magnetic state. Its Fermi surface is in r²SCAN, PBEsol, LAK (the meta-GGA of Lebeda, Aschebrock and Kümmel), HSE06 and r²SCAN with spin–orbit coupling, all from that structure and any moments, with no further search. Spin–orbit coupling is left out unless it's named. The interpolated bands were cut into sheets at a row of energies, for a thermal mean at 295 K, and Chambers's formula was summed over the electrons' semiclassical orbits on them, without magnetic breakdown. Except in any section on phonons, the scattering isn't calculated. Every state is assumed to have either the same mean free path λ or the same relaxation time, whose size then cancels from the weak-field Hall coefficient. In r²SCAN with spin–orbit coupling the sheets are the program's coarser ones, since the run with the usual ones failed. The Hall tensors for assumed scattering in r²SCAN with spin–orbit coupling, at 295 K, and any bands' parts of them, come instead from further runs, in which our own code summed the weak-field limit of Chambers's formula over the sheets' triangles, with no orbits. Those sheets were cut at the usual accuracy, though in r²SCAN with spin–orbit coupling without the program's optional refinement.", "definitions": "The Hall tensor R is that of E = (R B) × J, and is negative for electrons. Its mean is a third of its trace. The Hall density is 1/|eR|, from that mean, and counts the carriers only for a single round pocket. ρλ is the resistivity times an equal path, and its mean is that of the mean conductivity. The Hall mobility is the size of the mean R over the mean resistivity, so in an anisotropic metal it mixes directions. It's left out where the anisotropy is extreme, or puts it above the mobility for every choice of axes. The ballistic conductance is per area of the named plane. x lies along a, y in the plane of a and b, and z at right angles to both.", "tests": "Our tests, as shares of a Hall tensor's largest component (or of 0.5e-10 m³/C, if that is more), for assumed scattering: in the main method, finer meshes and sheets moved about 4,000 metals' tensors at 0 K by a median 0.3%, about one in 100 by over 10%, and the worst by 56%. Our own sum over the triangles stands in for the orbits where the usual sheets failed, where ρλ differs over tenfold between directions, or where the tensors at 0 and 295 K lie very far apart. In PBEsol, VASP with BoltzTraP2 repeated 131 cells of up to 8 atoms within a median 2.5% for equal paths and 5% for equal times, though a tenth were over about 20% off, and the worst 73%. The finer settings moved the mean transverse magnetoresistance at 100 T nm by a median 0.3% of itself and up to 20%, where it's over 0.001%. HSE06's k-mesh is twice as coarse as the others', and neither it nor the phonons' meshes were tested.", "lab_check": "Our Hall coefficients missed their lab check, which was fixed beforehand for equal paths. In 15 nonmagnetic compounds at room temperature, two of them silicides and none an aluminide, the main method's differed from the measured ones by a median 59%, with one sign wrong, and 5 of 14 elements' signs were wrong too. For equal times the compounds' differed by 57%, with no sign wrong. With the phonons' own scattering they differed by 39%, with no sign wrong, in the 14 that gave a value. Most of the measurements are of films or were read off figures, and three doubtful ones were left out. Other studies of three of our worst misses, which we looked for only afterwards, differ from those used by up to tenfold and lie nearer to ours, so these figures may overstate our errors up to twofold.", "series": ["The As–Zr system: Hall coefficients", "Crystals in P6_3/mmc with 2+2 As and 4 X in the primitive cell: Hall coefficients"], "with_the_phonons'_scattering": "Its phonons weren't calculated, so its stability is unchecked too.", "Hall_coefficient_at_295_K_for_assumed_scattering_1e-10_m3_C": {"r²SCAN": {"equal_mean_free_paths": {"field along a": -11.6, "field along c": -6.01, "mean": -9.73}, "equal_relaxation_times": {"field along a": -17.5, "field along c": -6.48, "mean": -13.8}}, "PBEsol": {"equal_mean_free_paths": {"field along a": -9.56, "field along c": -8.53, "mean": -9.22}, "equal_relaxation_times": {"field along a": -16.0, "field along c": -8.5, "mean": -13.5}}, "LAK": {"equal_mean_free_paths": {"field along a": -11.6, "field along c": -6.14, "mean": -9.79}, "equal_relaxation_times": {"field along a": -17.0, "field along c": -6.22, "mean": -13.4}}, "HSE06": {"equal_mean_free_paths": {"field along a": -13.2, "field along c": -8.4, "mean": -11.6}, "equal_relaxation_times": {"field along a": -19.8, "field along c": -8.47, "mean": -16.1}}, "r²SCAN with spin–orbit coupling": {"equal_mean_free_paths": {"field along a": -13.2, "field along c": -6.32, "mean": -10.9}, "equal_relaxation_times": {"field along a": -17.3, "field along c": -5.5, "mean": -13.4}}}, "its_mean_for_equal_paths": {"sign": "All 5 methods with a value have it negative, though they share that assumption.", "range_across_methods_1e-10_m3_C": 2.38, "as_percent_of_their_mean_size": 23.0}, "from_that_mean": {"r²SCAN": {"sign": "as of electrons", "Hall_density_1e22_per_cm3": 0.641, "Hall_density_per_atom": 0.131, "Hall_mobility_for_each_nm_of_path_cm2_V_s": 3.61}, "PBEsol": {"sign": "as of electrons", "Hall_density_1e22_per_cm3": 0.677, "Hall_density_per_atom": 0.139, "Hall_mobility_for_each_nm_of_path_cm2_V_s": 3.26}, "LAK": {"sign": "as of electrons", "Hall_density_1e22_per_cm3": 0.637, "Hall_density_per_atom": 0.131, "Hall_mobility_for_each_nm_of_path_cm2_V_s": 3.62}, "HSE06": {"sign": "as of electrons", "Hall_density_1e22_per_cm3": 0.537, "Hall_density_per_atom": 0.11, "Hall_mobility_for_each_nm_of_path_cm2_V_s": 4.1}, "r²SCAN with spin–orbit coupling": {"sign": "as of electrons", "Hall_density_1e22_per_cm3": 0.571, "Hall_density_per_atom": 0.117, "Hall_mobility_for_each_nm_of_path_cm2_V_s": 3.86}}, "by_band_in_r²SCAN_for_equal_paths": {"about": "The bands near the Fermi level, upwards in energy, but for those with next to no part. Two that a screw axis sticks together on a face of the zone count as one.", "bands": [{"percent_of_the_conductivity": 40.5, "part_of_the_mean_Hall_coefficient_1e-10_m3_C": 8.92}, {"percent_of_the_conductivity": 58.5, "part_of_the_mean_Hall_coefficient_1e-10_m3_C": -17.6}, {"percent_of_the_conductivity": 1.0, "part_of_the_mean_Hall_coefficient_1e-10_m3_C": -1.02}]}, "magnetoresistance": {"about": "The rise of the resistivity in a field, in % and to no finer than 0.001, for equal paths. It depends only on the field times the path. A mean is over fields and currents along x, y and z. These values have no lab check.", "transverse_mean": {"r²SCAN": {"100 T nm": 4.0, "1000 T nm": 99.0}, "PBEsol": {"100 T nm": 4.1, "1000 T nm": 100.0}, "LAK": {"100 T nm": 4.0, "1000 T nm": 98.0}, "HSE06": {"100 T nm": 4.4, "1000 T nm": 110.0}, "r²SCAN with spin–orbit coupling": {"100 T nm": 3.9, "1000 T nm": 100.0}}, "longitudinal_mean": {"r²SCAN": {"100 T nm": 2.2, "1000 T nm": 34.0}, "PBEsol": {"100 T nm": 2.3, "1000 T nm": 36.0}, "LAK": {"100 T nm": 2.1, "1000 T nm": 33.0}, "HSE06": {"100 T nm": 2.4, "1000 T nm": 38.0}, "r²SCAN with spin–orbit coupling": {"100 T nm": 1.9, "1000 T nm": 29.0}}, "in_r²SCAN_at_100_T_nm": {"field along x": {"current along x": 2.2, "current along y": 4.2, "current along z": 4.2}, "field along y": {"current along x": 4.3, "current along y": 2.0, "current along z": 4.2}, "field along z": {"current along x": 3.5, "current along y": 3.5, "current along z": 2.3}}}, "Fermi_surface": {"r²SCAN": {"rho_lambda_1e-16_ohm_m2": {"along a": 23.4, "along c": 39.1, "mean": 27.0}, "mean_speed_1e5_m_s": 4.82, "ballistic_conductance_1e15_S_m2": {"(0001)": 0.219, "(10-10)": 0.3, "(11-20)": 0.306, "(10-11)": 0.296}}, "PBEsol": {"rho_lambda_1e-16_ohm_m2": {"along a": 24.8, "along c": 39.1, "mean": 28.3}, "mean_speed_1e5_m_s": 4.61, "ballistic_conductance_1e15_S_m2": {"(0001)": 0.215, "(10-10)": 0.284, "(11-20)": 0.289, "(10-11)": 0.281}}, "LAK": {"rho_lambda_1e-16_ohm_m2": {"along a": 23.4, "along c": 39.7, "mean": 27.1}, "mean_speed_1e5_m_s": 4.91, "ballistic_conductance_1e15_S_m2": {"(0001)": 0.216, "(10-10)": 0.299, "(11-20)": 0.306, "(10-11)": 0.295}}, "HSE06": {"rho_lambda_1e-16_ohm_m2": {"along a": 24.9, "along c": 39.3, "mean": 28.4}, "mean_speed_1e5_m_s": 5.56, "ballistic_conductance_1e15_S_m2": {"(0001)": 0.214, "(10-10)": 0.283, "(11-20)": 0.289, "(10-11)": 0.28}}, "r²SCAN with spin–orbit coupling": {"rho_lambda_1e-16_ohm_m2": {"along a": 24.6, "along c": 40.4, "mean": 28.3}, "mean_speed_1e5_m_s": 4.74, "ballistic_conductance_1e15_S_m2": {"(0001)": 0.207, "(10-10)": 0.284, "(11-20)": 0.291, "(10-11)": 0.281}}}, "at_0_K": {"Hall_coefficient_1e-10_m3_C": {"r²SCAN": {"equal_mean_free_paths": {"field along a": -12.9, "field along c": -5.6, "mean": -10.5}, "equal_relaxation_times": {"field along a": -18.5, "field along c": -6.42, "mean": -14.5}}}, "largest_change_of_a_component_with_finer_meshes_and_sheets_in_r²SCAN": {"equal_mean_free_paths": {"1e-10_m3_C": 0.018, "percent_of_the_largest_component": 0.1}, "equal_relaxation_times": {"1e-10_m3_C": 0.009, "percent_of_the_largest_component": 0.0}}}, "copper_calculated_likewise": {"Hall_coefficient_at_295_K_1e-10_m3_C": {"with_the_phonons'_scattering": {"r²SCAN": -0.399, "PBEsol": -0.389, "RPBE": -0.477}, "equal_mean_free_paths": {"r²SCAN": -0.357, "PBEsol": -0.358, "LAK": -0.35, "HSE06": -0.375}, "equal_relaxation_times": {"r²SCAN": -0.452, "PBEsol": -0.453, "LAK": -0.444, "HSE06": -0.472}}, "transverse_magnetoresistance_at_100_T_nm_percent": {"r²SCAN": 0.027, "PBEsol": 0.027, "LAK": 0.027, "HSE06": 0.028}}, "structure_in_r²SCAN": {"conventional_cell": {"lengths_A": [3.8313, 3.8313, 12.8928], "angles_deg": [90.0, 90.0, 120.0]}, "primitive_vectors_A": [[3.8313, 0.0, 0.0], [-1.9157, 3.318, 0.0], [0.0, 0.0, 12.8928]], "fractional_sites": [["Zr", 0.3333, 0.6667, 0.6167], ["Zr", 0.6667, 0.3333, 0.1167], ["Zr", 0.6667, 0.3333, 0.3833], ["Zr", 0.3333, 0.6667, 0.8833], ["As", 0.0, 0.0, 0.0], ["As", 0.0, 0.0, 0.5], ["As", 0.3333, 0.6667, 0.25], ["As", 0.6667, 0.3333, 0.75]]}, "run_times": ["r²SCAN relaxation of the crystal, with a search for lower electronic states, in our DFT code (8 atoms): 69 s on 32 vCPUs (AMD EPYC 9755).", "r²SCAN Fermi sheets at 295 K, with their orbits in a magnetic field, in our DFT code (8 atoms): 333 s on 16 vCPUs (AMD EPYC).", "r²SCAN Fermi sheets at 0 K, with their orbits in a magnetic field, in our DFT code, 2 runs (8 atoms): 30 to 87 s each on 16 vCPUs (Intel Xeon).", "PBEsol Fermi sheets at 295 K, with their orbits in a magnetic field, in our DFT code (8 atoms): 146 s on 16 vCPUs (AMD EPYC).", "LAK Fermi sheets at 295 K, with their orbits in a magnetic field, in our DFT code (8 atoms): 204 s on 16 vCPUs (Intel Xeon).", "HSE06 Fermi sheets at 295 K, with their orbits in a magnetic field, in our DFT code (8 atoms): 293 s on 16 vCPUs (Intel Xeon).", "r²SCAN with spin–orbit coupling Fermi sheets at 295 K, with their orbits in a magnetic field, in our DFT code, in which at least one calculation stopped for want of memory: 105 s on 16 vCPUs (Intel Xeon).", "r²SCAN with spin–orbit coupling Fermi sheets at 295 K, with their orbits in a magnetic field, in our DFT code (8 atoms): 54 s on 16 vCPUs (Intel Xeon).", "r²SCAN with spin–orbit coupling Fermi sheets at 295 K, for the sum over their triangles, in our DFT code (8 atoms): 61 s on 16 vCPUs (AMD EPYC)."]}